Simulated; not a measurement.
{"formula": "Ce8TiS17", "space_group": "C2/m", "property": "orbital make-up of the electronic states", "method": {"name": "r²SCAN, with Löwdin's projections of the states", "program": "our DFT code", "known_error": "In our tests on 61 crystals, our DFT code and VASP agreed within 0.05 eV on a centre and 1 point on a share nine times in ten, but another choice of orbitals often changes a share by 10 to 60% of itself, and typically moves a centre by 0.1 eV, or by 0.3 for an early metal's d and 0.7 for a metal's p."}, "notes": ["Our DFT code projects the states on free atoms' orbitals, made orthogonal by Löwdin's method, and our own script averages over energy, so counts and shares are approximate.", "A shell's centre is the mean energy of the middle 80% of its filled states, over all its element's atoms, and its marks are the means around their 10% and 90% points. Its count includes its share of the bonds, so a formally empty shell has one too.", "The shares of the highest filled and the lowest empty state are means over any states that are degenerate with them. Those within 0.3 eV can differ, since a flatter band nearby can outweigh that state.", "The rest of the states lies in shells that aren't named, such as most elements' outer s, or in no orbital, as between the atoms. Most metals' empty p shells aren't projected on, so their neighbours' counts and shares take in part of that weight.", "The d shell of Ce is wide enough to take in part of the neighbours' states, so its weight in the filled states can be too high.", "These states are calculated without spin–orbit coupling, which would split Ce 4f.", "The remaining notes are on the crystal's structure and ground state.", "r²SCAN leaves the 4f electron of trivalent Ce at the Fermi level, which can make an insulator a metal. A partly filled 4f shell has several states in r²SCAN, and a calculation can end in one that is up to 0.1 eV per atom above the lowest.", "Beside the open 4f shell of trivalent Ce, Eu or Yb, the gap in r²SCAN usually opens at the 4f levels, and was 4 to 8 times too narrow in our tests on five oxides.", "r²SCAN can choose the wrong magnetic order, or give one to a crystal that really has none."], "caution": "The crystal's structure or ground state is in some doubt; see the notes after the results.", "structure": {"cell": {"a": 13.394, "b": 8.578, "c": 10.578, "beta": 100.67}, "sites": [["Ce", "4i", 0.2067, 0, 0.4583], ["Ce", "4i", 0.3167, 0, 0.9776], ["Ce", "8j", 0.0584, 0.2464, 0.7037], ["Ti", "2a", 0, 0, 0], ["S", "2c", 0, 0, 0.5], ["S", "4i", 0.0596, 0, 0.2256], ["S", "4i", 0.2074, 0, 0.7206], ["S", "4i", 0.3021, 0, 0.2459], ["S", "4i", 0.4803, 0, 0.8305], ["S", "8j", 0.1274, 0.3022, 0.4669], ["S", "8j", 0.1288, 0.1897, 0.9714]], "relaxed_in": "r²SCAN", "starting_structure": "a guess, made by putting other elements into another crystal's structure, and relaxing or resizing it with learned potentials"}, "values": {"filled_shells": {"Ce 5d": {"electrons_per_atom": 2.0, "centre_eV": null, "lower_mark_eV": null, "upper_mark_eV": -1.6}, "Ce 4f": {"electrons_per_atom": 1.0, "centre_eV": -1.24, "lower_mark_eV": -2.8, "upper_mark_eV": 0.0}, "Ti 3d": {"electrons_per_atom": 2.6, "centre_eV": null, "lower_mark_eV": null, "upper_mark_eV": -1.6}, "S 3p": {"electrons_per_atom": 4.5, "centre_eV": -2.59, "lower_mark_eV": -4.2, "upper_mark_eV": -1.2}}, "shares_within_0.3_eV_of_the_valence_band_top_percent": {"Ce 4f": 94, "S 3p": 3, "Ce 5d": 1, "Ti 3d": 1, "the rest": 1}, "shares_within_0.3_eV_of_the_conduction_band_bottom_percent": {"Ce 4f": 95, "S 3p": 2, "Ce 5d": 1, "Ti 3d": 1, "the rest": 1}, "shares_of_the_highest_filled_state_percent": {"Ce 4f": 94, "S 3p": 4, "Ce 5d": 1, "Ti 3d": 1, "the rest": 1}, "shares_of_the_lowest_empty_state_percent": {"Ce 4f": 92, "S 3p": 5, "Ce 5d": 2, "Ti 3d": 1, "the rest": 1}}, "ground_state": {"method": "r²SCAN", "program": "our DFT code", "energy_above_hull_meV_per_atom": 13, "magnetic_order": "antiferromagnetic"}, "notes_on_the_results": {"notes": ["Part of Ce 5d lies far down, among the s bands, which pull its lower mark down to −12.2 eV, and can pull its centre too, which comes out at −4.17 eV, so neither is given as a value.", "Part of Ti 3d lies far down, among the s bands, which pull its lower mark down to −7.7 eV, and can pull its centre too, which comes out at −3.38 eV, so neither is given as a value.", "Energies are from the valence-band top, and states are counted down to −12 eV, or −17 for Ce 5d, Ti 3d and S 3p. A shell may have gaps between its marks, so its centre is a mean and needn't be a level. Weight in a distant band can pull a mark far out, and the centre too.", "The remaining notes are on the crystal's structure and ground state.", "In its magnetic order, a distortion shifts atoms by up to 0.03 Å, which is averaged out in the structure that is given."]}, "run_times": {"this_property": ["Our DFT code, r²SCAN single point with density of states (26 atoms, 48 k-points, 384-point k-mesh for the density of states, spin-polarised): 42 min on 16 vCPUs (Intel Xeon)."]}}